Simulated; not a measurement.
{"formula": "InGaP2", "space_group": "P-4m2", "property": "shifts of the vibrations at Γ with pressure", "method": {"name": "harmonic modes at Γ, from force constants by perturbation theory in r²SCAN, in cells with 2% less and more volume, with the shape and atoms relaxed", "program": "The DFT code, with our own scripts for the modes and their slopes", "known_error": "In our tests on 14 insulators without moments, half of 62 measured slopes, all under 10 cm⁻¹ per GPa, were met within 0.4, and nine in ten within 1.1."}, "notes": ["A Grüneisen parameter is −d ln ν/d ln V, and a slope is that times the frequency over the bulk modulus, both at zero pressure and 0 K.", "In our tests, two codes' Grüneisen parameters differed by up to 0.15 for lines above 170 cm⁻¹, and mostly by up to 0.4 for those from 90 to 150, and none under 90 was compared. For a line near 90 cm⁻¹ that pressure softens fast, they were −5.9 and −4.4.", "Polar modes are taken at their transverse frequencies.", "The remaining notes are on the crystal's structure and ground state.", "The gap in r²SCAN is typically 20 to 30% too narrow, by our tests."], "caution": "The crystal's structure or ground state is in some doubt; see the notes after the results.", "structure": {"cell": {"a": 4.002, "c": 5.718}, "sites": [["In", "1a", 0, 0, 0], ["Ga", "1c", 0.5, 0.5, 0.5], ["P", "2g", 0, 0.5, 0.2714]], "relaxed_in": "r²SCAN", "starting_structure": "an ordered model of a disordered alloy, made by putting other elements into a structure from the Materials Project or the Crystallography Open Database and relaxing it with the learned potential PET-OMat"}, "values": {"highest_mode_slope_cm-1_per_GPa": 5.5, "highest_mode_gruneisen_parameter": 1.22, "least_gruneisen_parameter_of_modes_from_50_cm-1": -1.0, "modes": [{"frequency_cm-1": 86, "symmetry": "E", "allowed_in": "Raman and infrared", "gruneisen_parameter": -1.0, "slope_cm-1_per_GPa": -1.1, "kinetic_energy_and_motion": "Ga 45%, In 38%, P 17%"}, {"frequency_cm-1": 213, "symmetry": "B2", "allowed_in": "Raman and infrared", "gruneisen_parameter": 1.03, "slope_cm-1_per_GPa": 2.9, "kinetic_energy_and_motion": "Ga 51%, In 46%"}, {"frequency_cm-1": 320, "symmetry": "E", "allowed_in": "Raman and infrared", "gruneisen_parameter": 1.15, "slope_cm-1_per_GPa": 4.8, "kinetic_energy_and_motion": "P 78%; stretches In–P"}, {"frequency_cm-1": 330, "symmetry": "B2", "allowed_in": "Raman and infrared", "gruneisen_parameter": 1.24, "slope_cm-1_per_GPa": 5.3, "kinetic_energy_and_motion": "P 72%, Ga 21%; stretches Ga–P and In–P"}, {"frequency_cm-1": 332, "symmetry": "E", "allowed_in": "Raman and infrared", "gruneisen_parameter": 1.61, "slope_cm-1_per_GPa": 7.0, "kinetic_energy_and_motion": "P 80%, Ga 18%; stretches Ga–P"}, {"frequency_cm-1": 345, "symmetry": "A1", "allowed_in": "Raman", "gruneisen_parameter": 1.22, "slope_cm-1_per_GPa": 5.5, "kinetic_energy_and_motion": "P 100%; stretches In–P and Ga–P"}], "bulk_modulus_GPa": 77, "percent_change_of_axes_for_1_percent_of_volume": {"a": 0.35, "c": 0.31}}, "ground_state": {"method": "r²SCAN", "program": "dft", "energy_above_hull_meV_per_atom": 29, "magnetic_order": "none"}, "notes_on_the_results": {"notes": ["A separate calculation of its harmonic spectrum, by frozen waves, found no imaginary mode at its own wavevectors.", "The remaining notes are on the crystal's structure and ground state.", "Another structure of this formula, one from Alexandria in space group I-42d, lies 17 meV per atom below the crystal."]}, "run_times": {"this_property": ["r²SCAN relaxation in a fixed cell, 5 runs (4 atoms, 392 k-points): from 7 s (1 step) to 13 s (3 steps) on 4 vCPUs (AMD EPYC), summing to 50 s.", "r²SCAN DFPT Γ-point phonons with their ground state, 3 runs (4 atoms, 256 k-points): 18 to 22 s each on 4 vCPUs (AMD EPYC), summing to 59 s.", "Together these used 7.3 vCPU-minutes."]}}